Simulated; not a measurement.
{"formula": "MnInWO6", "space_group": "P4_2nm", "property": "magnetic ground state among collinear orders", "method": {"name": "r²SCAN+U (U = 1.7 eV on Mn and 3 eV on W)", "program": "dft", "known_error": "On oxides and halides with a U in our tests, it told rightly whether a magnet has a net moment or is an antiferromagnet in 158 of 184, missed measured ordered moments by 0.3 μB on average, and gave an order to 10 of 11 that really have none. Its competing phases and elements may have used any of our builds. Put on one zero, their energies agreed within 0.13 meV per atom in nine of ten, but about one magnetic run in fifty ended in another state."}, "notes": ["The moments are spins alone, and a site's is that within a sphere whose radius is about 0.4 of its atom's shortest bond.", "A label such as O1 counts that element's sites, in the structure's order.", "The values with spin–orbit coupling rest on a further run, with no atom moved and the spins started along c. All the others leave it out.", "In our tests on oxides, the gap in r²SCAN with a U missed measured ones by 0.5 eV on average, and was about as often too wide as too narrow."], "caution": "Some of these results are doubtful; see the notes after them.", "structure": {"cell": {"a": 4.771, "c": 9.17}, "sites": [["Mn", "2a", 0, 0, 0], ["In", "2a", 0, 0, 0.3316], ["W", "2a", 0, 0, 0.6652], ["O", "4c", 0.1807, 0.1807, 0.8342], ["O", "4c", 0.1936, 0.1936, 0.5222], ["O", "4c", 0.209, 0.209, 0.1587]], "relaxed_in": "r²SCAN+U (U = 1.7 eV on Mn and 3 eV on W)", "starting_structure": "a calculated one from the Alexandria database"}, "values": {"magnetic_order": "ferromagnetic", "kind_of_order_is_decided_in_this_method": true, "net_moment_μB_per_formula_unit": 4.0, "magnetisation_T": 0.45, "site_moments_μB": {"Mn": 3.4, "W": 0.05, "O1": -0.03, "O2": 0.03}, "with_spin_orbit": {"sizes_of_spin_moments_μB": {"Mn": 3.4}, "net_spin_moment_μB_per_formula_unit": 4.0}, "without_it_on_the_same_k_points": {"sizes_of_spin_moments_μB": {"Mn": 3.4}, "net_spin_moment_μB_per_formula_unit": 4.0}, "list_of_orders": [{"order": "parallel spins", "energy_meV_per_magnetic_atom": 0}, {"order": "spins opposed in all of the Mn–Mn pairs at 4.77 Å and half at 5.69 Å", "energy_meV_per_magnetic_atom": 2.7}, {"order": "spins opposed in half of the Mn–Mn pairs at 4.77 Å and half at 5.69 Å", "energy_meV_per_magnetic_atom": 4.6}, {"order": "spins opposed in none of the Mn–Mn pairs at 4.77 Å and half at 5.69 Å", "energy_meV_per_magnetic_atom": 6.8}]}, "ground_state": {"method": "r²SCAN+U", "program": "dft", "energy_above_hull_meV_per_atom": 59}, "notes_on_the_results": {"notes": ["By their coarse meshes of k-points, the list's energies can be several meV off.", "This is the lowest state found from seven collinear starts. The list's distances and energies, per Mn, are from rougher runs with fewer k-points, on the structure relaxed from parallel spins. With the two compared states relaxed and with the full k-points, the best other state of short period lies 6.6 meV per Mn higher. An order that turns over less often, as with two layers up and two down, or unevenly, as with one spin in four, lies closer to parallel spins, at +2.7 meV per Mn with the full k-points, but isn't counted as the best other state. At least one more order whose period is longer than the shortest in its direction lies closer too, and isn't counted either. The list leaves out further states, from +10.4 up.", "The electrons with a U may settle in several states, and this is the lowest that a search found in this cell."]}}